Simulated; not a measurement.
{"formula": "Ce2HSe2F", "space_group": "P-6m2", "property": "a calculation that gave no result", "of": {"calculation": "an absorption spectrum", "settings": {"gap": "HSE06", "wavelength": 589, "thickness": 500}}, "method": {"name": "an absorption spectrum, for the crystal as relaxed in r²SCAN", "program": "dft"}, "notes": ["The remaining notes are on the crystal's structure and ground state.", "r²SCAN leaves the 4f electron of trivalent Ce at the Fermi level, which can make an insulator a metal. A partly filled 4f shell has several states in r²SCAN, and a calculation can end in one that is up to 0.1 eV per atom above the lowest.", "Beside the open 4f shell of trivalent Ce, Eu or Yb, the gap in r²SCAN usually opens at the 4f levels, and was 4 to 8 times too narrow in our tests on five oxides.", "r²SCAN can choose the wrong magnetic order, or give one to a crystal that really has none."], "caution": "The crystal's structure or ground state is in some doubt; see the notes after the results.", "structure": {"cell": {"a": 4.132, "c": 8.084}, "sites": [["Ce", "1a", 0, 0, 0], ["Ce", "1d", "1/3", "2/3", 0.5], ["H", "1b", 0, 0, 0.5], ["Se", "2i", "2/3", "1/3", 0.2555], ["F", "1c", "1/3", "2/3", 0]], "relaxed_in": "r²SCAN", "starting_structure": "a calculated one from the Open Quantum Materials Database"}, "ground_state": {"method": "r²SCAN", "program": "dft", "energy_above_hull_meV_per_atom": 6, "magnetic_order": "ferromagnetic", "kind_of_order_is_decided_in_this_method": false}, "notes_on_the_results": {"notes": ["The electrons settled in another state when the spectrum was calculated.", "The remaining notes are on the crystal's structure and ground state.", "Relaxing the crystal in its magnetic order failed or led to another order, so its structure is not its own minimum.", "A distortion to a lower symmetry shifts atoms by up to 0.03 Å, which is averaged out in the structure that is given."]}, "run_times": {"this_calculation": ["r²SCAN single point with independent-particle optics, with its SCF unconverged (24 atoms, 180 k-points, 188 empty bands, spin-polarised): 29 min on 16 vCPUs (Intel Xeon).", "r²SCAN single point with independent-particle optics (24 atoms, 180 k-points, 188 empty bands, k·p interpolation between the k-points, spin-polarised): 49 min on 16 vCPUs (AMD EPYC).", "Together these used 21 vCPU-hours."]}}